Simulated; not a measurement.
{"formula": "Sr3Zn2In4", "space_group": "C2/m", "property": "plasma frequency and Fermi velocity", "method": {"name": "r²SCAN", "program": "The DFT code and BoltzTraP2 26.3.1", "known_error": "In our tests on 28 metals, its plasma frequencies missed the measured ones by 13% in the median and were mostly too high, most of all in the magnets Fe and FeSn, at 1.7 and 2.6 times the measured."}, "notes": ["BoltzTraP2 interpolated the bands from 1691 irreducible k-points. The sums over the Fermi surface are at 300 K, without spin–orbit coupling. The plasma frequency is Drude's, unscreened. All electrons are taken to have one mean free path λ, which isn't calculated. Correlations that make electrons heavier are left out."], "caution": "The crystal's structure or ground state is in some doubt; see the notes after the results.", "structure": {"cell": {"a": 11.775, "b": 4.848, "c": 9.413, "beta": 106.59}, "sites": [["Sr", "2a", 0, 0, 0], ["Sr", "4i", 0.362, 0, 0.318], ["Zn", "4i", 0.3389, 0, 0.6728], ["In", "4i", 0.095, 0, 0.4149], ["In", "4i", 0.276, 0, 0.9293]], "relaxed_in": "r²SCAN", "starting_structure": "a calculated one from the Alexandria database"}, "values": {"plasma_frequency_eV": 3.31, "rms_fermi_velocity_1e5_m_per_s": 5.51, "resistivity_times_mean_free_path_1e-16_ohm_m2": 26.6, "lowest_plasma_frequency_eV": 2.78, "highest_plasma_frequency_eV": 3.8, "resistivity_times_mean_free_path_along_best_axis_1e-16_ohm_m2": 20.5, "resistivity_times_mean_free_path_along_worst_axis_1e-16_ohm_m2": 35.1}, "ground_state": {"method": "r²SCAN", "program": "dft", "energy_above_hull_meV_per_atom": 27, "magnetic_order": "none"}, "notes_on_the_results": {"notes": ["The plasma frequency is 3.80 eV along b, 3.28 at 11° from [10−1] and 2.78 at 21° from the normal to the ab plane, with a root mean square of 3.31. On their own k-mesh, these sums have 0.39 states per eV and atom at the Fermi level.", "The resistivity times λ is 20.5 × 10⁻¹⁶ Ω m² along b, 28.2 at 7° from a and 35.1 at 7° from the normal to the ab plane, with a harmonic mean of 26.6.", "The remaining notes are on the crystal's structure and ground state.", "Started from a learned potential's guess instead, DFT relaxes the crystal into another form, with space group C2/m and 28.00 Å³ per atom, which is 15 meV per atom lower.", "Another structure of this formula, one from Alexandria in space group C2/m too but with its atoms arranged differently, lies 15 meV per atom below the crystal."]}, "run_times": {"this_property": ["r²SCAN single point with band energies, 7 runs (9 atoms, 192 k-points): from 12 s (bands at 86 k-points) to 41 s (bands at 1,691 k-points) on 16 vCPUs (AMD EPYC), summing to 2.3 min.", "BoltzTraP2, band interpolation and Boltzmann transport, 4 runs (9 atoms, 5 bands): from 3 s (86 irreducible k-points) to 13 s (1,691 irreducible k-points) on 4 vCPUs (Intel Xeon), summing to 26 s.", "Together these used 38 vCPU-minutes."]}}